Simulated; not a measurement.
{"series": "surface segregation, as the face changes (dopant: Sb; crystal: Si; cover: Cl)", "what_changes": "the face", "about": "These values are gathered from the members' own records, and the series may have further members that aren't given here. A pair of members is compared in the methods that have both. The methods disagree on it if two put it in opposite orders, each by more than any stated margin, and it's otherwise too close to tell if one is within that margin. Signs are counted likewise. A percentage is null where the mean size is within the margin. Agreement between methods doesn't show that they're right.", "quantities": [{"quantity": "the segregation energy from a deep layer to the lowest site in the outermost layer of the atoms that it replaces, with any cover left in place, in eV", "methods_and_checks": ["Plane-wave PAW DFT on slabs in the DFT code, with no zero-point terms. The structures were relaxed with r²SCAN+rVV10, and any other method is a single point on those. This sort of step missed our check against measurements. Against 6 measured segregation enthalpies on Si(001) and Ge(001), r²SCAN+rVV10 was off by 0.29 eV on average (53% of their mean size), and too low in 4. On the same structures the error was 0.30 eV (53%) in HSE06-D3(BJ), 0.26 eV (47%) in rev-vdW-DF2, 0.28 eV (51%) in RPBE. Of 9 differences over 0.3 eV between those cases, r²SCAN+rVV10 had the right sign in 8, and was off by 0.39 eV (72%) on average. The references are all one laboratory's, from growth that may not have reached equilibrium, and no compound was checked. RPBE has no dispersion term, so can put a state that dispersion binds, as it does a large adsorbed molecule, far too high. The methods' agreement is therefore also counted without it. "], "members": [{"member": "(001)-2×1", "note": "The program warned of one of its states in HSE06-D3(BJ).", "r²SCAN+rVV10": 0.28, "HSE06-D3(BJ)": 0.35, "rev-vdW-DF2": 0.21, "RPBE": 0.16}, {"member": "(110)", "note": "The program warned of one of its states in HSE06-D3(BJ).", "r²SCAN+rVV10": -0.02, "HSE06-D3(BJ)": 0.17, "rev-vdW-DF2": -0.11, "RPBE": -0.16}], "agreement": {"margin": 0.03, "all methods but RPBE": {"on_each_member's_sign": {"agree": 1, "disagree": 1}, "on_each_pair's_order": {"agree": 1, "disagree": 0}}, "all methods": {"on_each_member's_sign": {"agree": 1, "disagree": 1}, "on_each_pair's_order": {"agree": 1, "disagree": 0}}, "HSE06-D3(BJ) against r²SCAN+rVV10": {"on_each_member's_sign": {"agree": 1, "disagree": 0, "too_close_to_tell": 1}, "on_each_pair's_order": {"agree": 1, "disagree": 0}, "mean_difference": 0.13, "mean_absolute_difference_as_percent_of_the_mean_size": 86.7, "mean_absolute_difference_in_changes_between_members_as_percent_of_their_mean_size": 40.0}, "rev-vdW-DF2 against r²SCAN+rVV10": {"on_each_member's_sign": {"agree": 1, "disagree": 0, "too_close_to_tell": 1}, "on_each_pair's_order": {"agree": 1, "disagree": 0}, "mean_difference": -0.08, "mean_absolute_difference_as_percent_of_the_mean_size": 53.3, "mean_absolute_difference_in_changes_between_members_as_percent_of_their_mean_size": 6.7}, "RPBE against r²SCAN+rVV10": {"on_each_member's_sign": {"agree": 1, "disagree": 0, "too_close_to_tell": 1}, "on_each_pair's_order": {"agree": 1, "disagree": 0}, "mean_difference": -0.13, "mean_absolute_difference_as_percent_of_the_mean_size": 86.7, "mean_absolute_difference_in_changes_between_members_as_percent_of_their_mean_size": 6.7}}}, {"quantity": "the segregation energy from a deep layer to the lowest site in the second outermost layer of the atoms that it replaces, with any cover left in place, in eV", "methods_and_checks": ["Plane-wave PAW DFT on slabs in the DFT code, with no zero-point terms. The structures were relaxed with r²SCAN+rVV10, and any other method is a single point on those. This sort of step missed our check against measurements. Against 6 measured segregation enthalpies on Si(001) and Ge(001), r²SCAN+rVV10 was off by 0.29 eV on average (53% of their mean size), and too low in 4. On the same structures the error was 0.30 eV (53%) in HSE06-D3(BJ), 0.26 eV (47%) in rev-vdW-DF2, 0.28 eV (51%) in RPBE. Of 9 differences over 0.3 eV between those cases, r²SCAN+rVV10 had the right sign in 8, and was off by 0.39 eV (72%) on average. The references are all one laboratory's, from growth that may not have reached equilibrium, and no compound was checked. RPBE has no dispersion term, so can put a state that dispersion binds, as it does a large adsorbed molecule, far too high. The methods' agreement is therefore also counted without it. "], "members": [{"member": "(001)-2×1", "note": "The program warned of one of its states in HSE06-D3(BJ).", "r²SCAN+rVV10": -0.08, "HSE06-D3(BJ)": -0.04, "rev-vdW-DF2": -0.07, "RPBE": -0.03}, {"member": "(110)", "note": "The program warned of one of its states in HSE06-D3(BJ).", "r²SCAN+rVV10": 0.08, "HSE06-D3(BJ)": 0.2, "rev-vdW-DF2": 0.04, "RPBE": 0.12}], "agreement": {"margin": 0.03, "all methods but RPBE": {"on_each_member's_sign": {"agree": 2, "disagree": 0}, "on_each_pair's_order": {"agree": 1, "disagree": 0}}, "all methods": {"on_each_member's_sign": {"agree": 1, "disagree": 0, "too_close_to_tell": 1}, "on_each_pair's_order": {"agree": 1, "disagree": 0}}, "HSE06-D3(BJ) against r²SCAN+rVV10": {"on_each_member's_sign": {"agree": 2, "disagree": 0}, "on_each_pair's_order": {"agree": 1, "disagree": 0}, "mean_difference": 0.08, "mean_absolute_difference_as_percent_of_the_mean_size": 100.0, "mean_absolute_difference_in_changes_between_members_as_percent_of_their_mean_size": 50.0}, "rev-vdW-DF2 against r²SCAN+rVV10": {"on_each_member's_sign": {"agree": 2, "disagree": 0}, "on_each_pair's_order": {"agree": 1, "disagree": 0}, "mean_difference": -0.015, "mean_absolute_difference_as_percent_of_the_mean_size": 31.2, "mean_absolute_difference_in_changes_between_members_as_percent_of_their_mean_size": 31.2}, "RPBE against r²SCAN+rVV10": {"on_each_member's_sign": {"agree": 1, "disagree": 0, "too_close_to_tell": 1}, "on_each_pair's_order": {"agree": 1, "disagree": 0}, "mean_difference": 0.045, "mean_absolute_difference_as_percent_of_the_mean_size": 56.2, "mean_absolute_difference_in_changes_between_members_as_percent_of_their_mean_size": 6.3}}}, {"quantity": "the segregation energy from a deep layer to a bare top site, whose covering atom goes to the gas as half a molecule, in eV", "methods_and_checks": ["Plane-wave PAW DFT on slabs in the DFT code, with no zero-point terms. The structures were relaxed with r²SCAN+rVV10, and any other method is a single point on those. This sort of step missed our check against measurements. Against 6 measured segregation enthalpies on Si(001) and Ge(001), r²SCAN+rVV10 was off by 0.29 eV on average (53% of their mean size), and too low in 4. On the same structures the error was 0.30 eV (53%) in HSE06-D3(BJ), 0.26 eV (47%) in rev-vdW-DF2, 0.28 eV (51%) in RPBE. Of 9 differences over 0.3 eV between those cases, r²SCAN+rVV10 had the right sign in 8, and was off by 0.39 eV (72%) on average. The references are all one laboratory's, from growth that may not have reached equilibrium, and no compound was checked. RPBE has no dispersion term, so can put a state that dispersion binds, as it does a large adsorbed molecule, far too high. The methods' agreement is therefore also counted without it. "], "members": [{"member": "(001)-2×1", "note": "The program warned of one of its states in HSE06-D3(BJ).", "r²SCAN+rVV10": 0.46, "HSE06-D3(BJ)": 0.45, "rev-vdW-DF2": 0.33, "RPBE": 0.06}, {"member": "(110)", "note": "The program warned of one of its states in HSE06-D3(BJ).", "r²SCAN+rVV10": 0.23, "HSE06-D3(BJ)": 0.26, "rev-vdW-DF2": 0.05, "RPBE": -0.39}], "agreement": {"margin": 0.03, "all methods but RPBE": {"on_each_member's_sign": {"agree": 2, "disagree": 0}, "on_each_pair's_order": {"agree": 1, "disagree": 0}}, "all methods": {"on_each_member's_sign": {"agree": 1, "disagree": 1}, "on_each_pair's_order": {"agree": 1, "disagree": 0}}, "HSE06-D3(BJ) against r²SCAN+rVV10": {"on_each_member's_sign": {"agree": 2, "disagree": 0}, "on_each_pair's_order": {"agree": 1, "disagree": 0}, "mean_difference": 0.01, "mean_absolute_difference_as_percent_of_the_mean_size": 5.8, "mean_absolute_difference_in_changes_between_members_as_percent_of_their_mean_size": 17.4}, "rev-vdW-DF2 against r²SCAN+rVV10": {"on_each_member's_sign": {"agree": 2, "disagree": 0}, "on_each_pair's_order": {"agree": 1, "disagree": 0}, "mean_difference": -0.155, "mean_absolute_difference_as_percent_of_the_mean_size": 44.9, "mean_absolute_difference_in_changes_between_members_as_percent_of_their_mean_size": 21.7}, "RPBE against r²SCAN+rVV10": {"on_each_member's_sign": {"agree": 1, "disagree": 1}, "on_each_pair's_order": {"agree": 1, "disagree": 0}, "mean_difference": -0.51, "mean_absolute_difference_as_percent_of_the_mean_size": 147.8, "mean_absolute_difference_in_changes_between_members_as_percent_of_their_mean_size": 95.7}}}]}